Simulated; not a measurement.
{"formula": "Y2IrPd3Ga4", "space_group": "P-4m2", "property": "electric field gradients and quadrupole couplings", "method": {"name": "r²SCAN", "program": "our DFT code", "known_error": "These runs use's own PAW data, which differ from the ground state's."}, "notes": ["The gradients are for atoms at rest. Vzz is the tensor's principal value of largest size. A coupling is the size of eQVzz/h, for the isotope's tabulated quadrupole moment Q (Stone, IAEA, INDC(NDS)-0833, 2021). A site's number counts its element's sites in the structure's order.", "Spin–orbit coupling is left out, which can move the gradients at and beside Ir. In our tests it moved some heavy elements' by next to nothing, and Bi's in Bi₂Se₃ by over half."], "caution": "Some of these results are doubtful; see the notes after them.", "structure": {"cell": {"a": 4.184, "c": 10.359}, "sites": [["Y", "2g", 0, 0.5, 0.2432], ["Ir", "1a", 0, 0, 0], ["Pd", "1b", 0.5, 0.5, 0], ["Pd", "2g", 0, 0.5, 0.6348], ["Ga", "1c", 0.5, 0.5, 0.5], ["Ga", "1d", 0, 0, 0.5], ["Ga", "2g", 0, 0.5, 0.8703]], "relaxed_in": "r²SCAN", "starting_structure": "a calculated one from the Alexandria database"}, "values": {"sites": {"Y": {"Vzz_1e21_V_per_m2": 1.65, "asymmetry": 0.91}, "Ir": {"Vzz_1e21_V_per_m2": 3.55, "asymmetry": 0.0, "Vzz_axis": "along c", "isotope": "191Ir", "quadrupole_coupling_size_MHz": 70.0, "highest_NQR_line_MHz": 35.0}, "Pd1": {"Vzz_1e21_V_per_m2": 5.33, "asymmetry": 0.0, "isotope": "105Pd", "quadrupole_coupling_size_MHz": 85.0, "highest_NQR_line_MHz": 25.5}, "Pd2": {"Vzz_1e21_V_per_m2": -0.6, "asymmetry": 0.7, "isotope": "105Pd", "quadrupole_coupling_size_MHz": 9.65, "highest_NQR_line_MHz": 2.68}, "Ga1": {"Vzz_1e21_V_per_m2": -2.79, "asymmetry": 0.0, "isotope": "69Ga", "quadrupole_coupling_size_MHz": 11.5, "highest_NQR_line_MHz": 5.76}, "Ga2": {"Vzz_1e21_V_per_m2": -3.29, "asymmetry": 0.0, "isotope": "69Ga", "quadrupole_coupling_size_MHz": 13.6, "highest_NQR_line_MHz": 6.81}, "Ga3": {"Vzz_1e21_V_per_m2": 4.15, "asymmetry": 0.21, "isotope": "69Ga", "quadrupole_coupling_size_MHz": 17.2, "highest_NQR_line_MHz": 8.65}}}, "ground_state": {"method": "r²SCAN", "program": "our DFT code", "energy_above_hull_meV_per_atom": 28, "magnetic_order": "none"}, "notes_on_the_results": {"notes": ["By Löwdin's projections in our DFT code, Ir's d orbitals hold 8.11 electrons, and dxy + dx²−y² − (dxz + dyz)/2 − dz² is −0.07, with z along the axis of Vzz. These counts move charge from anions to cations, so they compare only between sites with like neighbours, and to about 0.03 electron. A positive imbalance makes Vzz more positive, but uneven p orbitals, which aren't counted, often outweigh it.", "The gradient at Pd1 and Pd2 is what is left of large parts that cancel. In our repeats of gradients over 0.3 × 10²¹ V/m² that passed our other checks, our DFT code's and VASP's sizes differed by over a quarter at 3 of 36 sites of Pd.", "The gradient at Ir is less sure than the known error says.", "At Y, Pd1, Pd2, Ga1, Ga2 and Ga3, a coarser mesh of k-points may change the gradient by up to a quarter, or by 0.04 × 10²¹ V/m² where it is small.", "Where the asymmetry is near 1, Vzz's sign and axis say little."]}, "run_times": {"this_property": ["Our DFT code, r²SCAN single point with electric field gradients (10 atoms, 2,250 k-points): 2.8 min on 4 vCPUs (Intel Xeon).", "Our DFT code, r²SCAN single point with electric field gradients on a coarser k-mesh as a check (10 atoms, 1,014 k-points): 2.0 min on 4 vCPUs (Intel Xeon).", "Our DFT code, r²SCAN single point (10 atoms, 486 k-points): 40 s on 4 vCPUs (AMD EPYC).", "Together these used 22 vCPU-minutes."]}}